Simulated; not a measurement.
{"formula": "Ga2O3", "space_group": "R-3c", "property": "spin–orbit splittings at the band edges", "method": {"name": "r²SCAN with spin–orbit coupling", "program": "dft", "known_error": "In our tests on 11 semiconductors with no atom heavier than tellurium, r²SCAN's split-off energies were typically 5% under the measured ones (in Carrier and Wei, arXiv:cond-mat/0403409), while its gaps are usually too narrow, and its spin splittings have had only one test against measurement (Sakano et al., arXiv:1205.3005)."}, "notes": ["The bands, and so the gap, were made self-consistent with spin–orbit coupling, with no atom moved.", "The crystal has an inversion, which with time reversal keeps every level twofold, so no band's spins are split.", "Coordinates of k are in the reciprocal axes of the conventional cell.", "The remaining notes are on the crystal's structure and ground state.", "The measured crystal that matches it was made under high pressure, and may be only metastable at normal pressure.", "A real form can lie above another if it is made at high pressure or temperature. DFT can also misrank two forms, as r²SCAN puts rutile above anatase, and hcp Co above bcc.", "The gap in r²SCAN is typically 20 to 30% too narrow, by our tests."], "caution": "The crystal's structure or ground state is in some doubt; see the notes after the results.", "values": {"r²SCAN_gap_without_the_coupling_eV": 3.55, "r²SCAN_gap_with_the_coupling_eV": 3.55, "valence_top_at": "near k = (0.17, 0.17, 0)", "conduction_bottom_at": "Γ", "valence_spin_splitting_meV": 0, "valence_spin_splitting_coefficient_α_eV_Å": 0, "conduction_spin_splitting_meV": 0, "conduction_spin_splitting_coefficient_α_eV_Å": 0}, "measured": ["The measured band gap is 5.41 ± 0.15 eV, at an unstated temperature, by photoelectron energy loss, on a film, taken here to be of the form with space group R-3c (Bhuiyan et al., 2021).", "A measured gap includes the effects of vibrations and of spin–orbit coupling, which usually narrow it, and an optical one is lower again by the exciton's binding. Where the gap is indirect, a value that isn't said to be direct or indirect may be the lowest direct gap.", "Measured: band gap 5.1 eV (α, corundum)."], "structure": {"cell": {"a": 4.984, "c": 13.443}, "sites": [["Ga", "12c", 0, 0, 0.1446], ["O", "18e", 0.3036, 0, 0.25]], "relaxed_in": "r²SCAN", "starting_structure": "a measured one from the Crystallography Open Database"}, "ground_state": {"method": "r²SCAN", "program": "dft", "energy_above_hull_meV_per_atom": 18, "magnetic_order": "none"}, "notes_on_the_results": {"notes": ["Without the coupling, neither edge is a threefold level that lies clear of the other bands, so no split-off energy is given.", "The remaining notes are on the crystal's structure and ground state.", "The crystal lies 18 meV per atom above another structure of this formula, a measured one (COD 2004987) in space group C2/m."]}, "run_times": {"this_property": ["r²SCAN+SOC single point with band energies (10 atoms, 98 k-points, with a search for the band edges): 35 s on 16 vCPUs (AMD EPYC)."]}}